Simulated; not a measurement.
{"formula": "Zn5Te4S", "space_group": "Imm2", "property": "point defect", "of": {"defect": "F on S's site"}, "method": {"name": "DD-RSH-CAM supercell at one k-point, with the atoms held where r²SCAN+rVV10 left them after a search in PBEsol, and corrected for its size", "program": "VASP 6.6.1, with our DFT code for the band gap and the permittivities, and pydefect 0.10.1 for the correction", "known_error": "Seventeen donors' levels were 0.19 eV from measured ones on average, but the six deeper than 0.1 eV were 0.4 off and the worst 1.7."}, "notes": ["Charges from +1 to −1 were calculated, in a supercell of 50 atoms whose images lie 10.3 Å apart. There, at one mean-value k-point, away from Γ, VASP relaxed eleven defect structures with PBEsol, and then, with r²SCAN+rVV10, the best at each charge that the defect held. A relaxation stops, often at its first step in the second functional, once it is predicted to gain under 4 meV more in the first or 8 meV in the second, and that gain is counted. One that runs out of steps may have up to 50 meV left. The size correction (after Kumagai and Oba) uses a static permittivity of 10.1 to 10.5 by axis.", "Only the nearest neighbours are listed, so longer bonds may be left out.", "The remaining notes are on the crystal's structure and ground state.", "The gap in r²SCAN+rVV10 is typically 20 to 30% too narrow, by our tests.", "With spin–orbit coupling a gap in r²SCAN+rVV10 is usually too narrow, so it needn't be nearer the real one than the gap without."], "caution": "Some of these results are doubtful; see the notes after them.", "values": {"host_band_gap_eV": 2.36, "stable_charges": [1, -1], "transition_levels": [{"charges": "+1/-1", "above_valence_band_eV": 1.36, "below_conduction_band_eV": 1.0}]}, "structure": {"cell": {"a": 4.204, "b": 21.059, "c": 5.909}, "sites": [["Zn", "2a", 0, 0, 0], ["Zn", "4d", 0, 0.2007, 0.0522], ["Zn", "4d", 0, 0.4113, 0.0535], ["Te", "4d", 0, 0.0953, 0.2894], ["Te", "4d", 0, 0.3048, 0.2916], ["S", "2b", 0, 0.5, 0.2928]], "relaxed_in": "r²SCAN+rVV10", "starting_structure": "a calculated one, made by putting other elements into a structure from the Materials Project or the Crystallography Open Database and relaxing it with the learned potential PET-OMat"}, "ground_state": {"method": "r²SCAN+rVV10", "program": "our DFT code", "energy_above_hull_meV_per_atom": 30, "magnetic_order": "none"}, "notes_on_the_results": {"notes": ["VASP then ran DD-RSH-CAM on three of the defect's structures and on the perfect cell, with the atoms held. Those are the states that were stable in r²SCAN or might become so, and the hybrid hasn't tested any other charge. The valence-band top is the perfect cell's highest level, moved by r²SCAN's step from its k-point to the true top, and the gap of 2.4 eV is DD-RSH-CAM's by our DFT code. These values leave out spin–orbit coupling, which narrows the ground state's gap by 0.16 eV. DD-RSH-CAM's share of exact exchange falls from 100% at short range to 13% at long range, which is the inverse of the crystal's electronic permittivity, and is half way between at 0.4 Å.", "As the Fermi level rises through the gap, the defect's charge goes from +1 to −1. (+1/−1) lies 1.36 eV above the valence-band top and 1.00 eV below the conduction-band bottom. It takes more than one electron at once (negative U), and there the charge 0 lies 0.36 eV higher.", "Counting from the valence-band top, the study from r²SCAN+rVV10's energies, in HSE06's gap of 2.0 eV, has (+1/−1) at 1.07 eV. That puts (+1/−1) 0.90 eV below HSE06's conduction-band bottom.", "At a charge of +1, it has 2 Zn at 2.00 Å, where S had 4 Zn at 2.34 to 2.43 Å (of which 2 Zn are now 3.48 to 3.57 Å away), and lies 0.6 Å off the site, and 2 Zn atoms have moved 0.7 to 0.8 Å away from the defect's site. At a charge of −1, it has 2 Zn at 1.98 to 2.01 Å, where S had 4 Zn at 2.34 to 2.43 Å (of which 2 Zn are now 2.77 to 3.30 Å away), and lies 1.2 Å off the site, and one Zn atom has moved 0.9 Å towards the defect's site.", "Not every starting structure settled in the search for a distortion that traps an electron at a charge of +1, so a lower state at a charge of 0 may have been missed."]}, "run_times": {"this_property": ["Our DFT code, r²SCAN DFPT permittivity and Born charges with their ground state (10 atoms, 96 k-points, 432-point k-mesh for the density and further k-points of its own for the field's response): 1.8 min on 16 vCPUs (AMD EPYC).", "Our DFT code, RPA@r²SCAN dielectric matrix at one q-point with its ground state (10 atoms, 9 k-points, 1,091 empty bands, 150 eV screening cutoff): 64 s on 16 vCPUs (AMD EPYC).", "Our DFT code, DD-RSH-CAM single point (10 atoms, 64 k-points): 2.1 min on 16 vCPUs (AMD EPYC).", "Our DFT code, DD-RSH-CAM's screened stand-in single point with band energies (10 atoms, 64 k-points, bands at 1 k-point): 2.7 min on 16 vCPUs (AMD EPYC).", "Our DFT code, r²SCAN single point, 2 runs (10 atoms): 11 s (40 k-points) and 23 s (200 k-points) on 4 vCPUs (AMD EPYC).", "Our DFT code, r²SCAN single point with band energies, 3 runs (10 atoms): from 10 s (40 k-points, bands at 8 k-points) to 23 s (40 k-points, bands at 60 k-points) on 4 vCPUs, summing to 46 s.", "Our DFT code, HSE06 single point with band energies (10 atoms, 48 k-points, bands at 1 k-point): 91 s on 16 vCPUs (AMD EPYC).", "Our DFT code, r²SCAN DFPT Γ-point phonons, permittivity and Born charges with their ground state (10 atoms, 64 k-points, 432-point k-mesh for the density and further k-points of its own for the field's response): 7.2 min on 4 vCPUs (Intel Xeon Platinum 8488C).", "pydefect, finite-size charge corrections, 12 runs: 2 s each on 4 vCPUs (AMD EPYC), summing to 24 s.", "Its runs, timed or not, include those on the perfect crystal, and the semilocal search for the defect's structures."]}}